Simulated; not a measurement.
{"material": "amorphous SiO₂/largely crystalline HfO₂ with an oxide layer of 75% B and 25% Tm", "family": "dipole layers between amorphous silica and largely crystalline hafnia", "design": {"dopant": "Tm", "codopant": "B", "share": 75}, "added_cations_1e14_per_cm2": {"B": 5.44, "Tm": 1.81}, "method": "Learned potentials made this structure. NEP89 quenched the two films, and PET-MAD relaxed them, and then, with every mass set to 25 u, melted the middle of the stack at 5000 K, held it at 3200 K for 4.5 ps, cooled it to 1400 K in 9 ps and then to 100 K, and relaxed it. r²SCAN in our DFT code at 500 eV (PAW, Γ point, dipole correction) then relaxed it for up to 12 steps, towards 0.12 eV/Å. Atoms tagged 0 stayed where the potentials put them, and those tagged 2 moved as one body. The undoped stacks' and crystalline oxides' values were calculated beforehand in our DFT code, with the same PAW files. A threshold shift is the vacuum step of a blank, which is the same stack with a layer of HfO₂, less this stack's. The learned potential is poor for open 4f shells, so it melted Lu in place of Tm, and only the DFT relaxation tells the two apart. There Tm is trivalent, with its 4f electrons held in the core, so their levels are left out of the gap.", "check_against_measurements": "This method missed its check: for six elements, differences between mean shifts were 0.32 V off, where 0.25 was allowed and predicting no change gives 0.44. That supports a large change's direction, and not its size. The other quantities are unchecked. No measured shift was compared for B. No measured shift was compared for Tm.", "limits": "There is no silicon channel, gate metal or fixed charge, and the layer was put at the interface by hand. The potentials have no explicit long-range electrostatics. PET-MAD's energies favour large dipoles more than r²SCAN's do, so it probably exaggerates differences between layers. The slab's free faces can set its gap. The melt's height is fixed by an assumed volume for each oxide, which the added thickness mostly repeats.", "note": "This is one small glass. Its step scatters from glass to glass by 0.6 to 1.2 V, depending on the layer, so only the mean of many is a prediction. A state's shares are as our DFT code divides it among the atoms, and another division would give other shares.", "caution": "Some of these results are doubtful; see the notes after them.", "zero_of_the_shifts": "The blank only adds HfO₂ to HfO₂, which should shift nothing, yet its vacuum step lies 0.26 ± 0.05 V from that of the stack with no layer, for an unknown cause. So the zero of these shifts is unsure by about that much, and those from the blank were mostly more negative than the measured ones. This layer's mean shift is negative from the blank and positive from the stack with no layer, so the calculation doesn't show which way it moves a threshold.", "threshold_shift_of_all_cells_V": {"mean": -0.228, "standard_error": 0.086, "cells": 127, "mean_from_the_stack_with_no_layer": 0.036}, "r2SCAN": {"vacuum_step_hafnia_less_silica_eV": -2.0, "slab_gap_eV": 3.812, "highest_filled_state_shares": {"O": 0.92, "Si": 0.07, "Hf": 0.0, "B": 0.01, "Tm": 0.0}, "lowest_empty_state_shares": {"O": 0.39, "Si": 0.0, "Hf": 0.61, "B": 0.0, "Tm": 0.0}, "threshold_shift_V": 0.392, "largest_force_left_eV_per_angstrom": 0.099, "dopants": {"B": {"effective_coordination_number": 2.81, "oxygen_bond_angstrom": 1.349, "share_of_its_oxygens_on_Si": 0.43, "share_of_its_oxygens_on_Hf": 0.29}, "Tm": {"effective_coordination_number": 5.24, "oxygen_bond_angstrom": 2.204, "share_of_its_oxygens_on_Si": 0.17, "share_of_its_oxygens_on_Hf": 0.75}}, "Si_O_Si_bridges": 42, "oxygens_on_one_Si": 11, "O_O_bonds": 0}, "structure_from_the_learned_potentials": {"cell_angstrom": [10.5, 10.5, 29.0], "elements": "O O O Si O Si O Si O O O Si Si O Si O Si O O Si O O O Si Si O O O Si Si O Si O Si O Si O Si O Si O O Si O Si O O O O Si O O O O O O O O O O Si O Si O Si O O O O O Si O Hf Hf O Hf O O O O O O Hf O Hf Hf O Hf O Hf O O O O O Hf Hf Hf O O Hf O Hf O O O O Hf Hf O O O Hf O O O Hf O O Hf O O O Hf O O O O O O Hf O Hf O O O Hf O O Hf O O Hf O O B O B O O B O O Tm O O O O O B B O B Tm", "tags": "11101001101000111110100100000011100101010110010010110101001111001000111022211212212212111122111211121212112121212212112221222121211121221212122111111111111111111111", "positions_angstrom": [[2.258, 7.207, 12.238], [1.792, 2.965, 10.87], [4.571, 0.277, 9.953], [3.048, 6.274, 8.604], [5.893, 6.059, 10.134], [3.704, 4.766, 6.138], [3.866, 1.414, 7.649], [5.206, 9.655, 10.946], [9.914, 7.671, 12.357], [5.513, 8.206, 5.524], [7.228, 5.378, 12.384], [8.765, 9.824, 6.457], [5.03, 0.634, 8.466], [2.208, 0.648, 5.7], [2.473, 8.632, 11.512], [5.993, 10.274, 12.195], [5.654, 7.332, 9.159], [8.24, 7.0, 10.504], [8.629, 1.519, 9.944], [8.962, 6.721, 6.648], [9.661, 2.472, 17.708], [8.94, 5.704, 7.927], [10.147, 10.12, 5.612], [2.19, 5.769, 11.559], [7.987, 1.631, 8.443], [7.657, 6.452, 5.677], [0.04, 3.918, 9.085], [5.44, 9.821, 7.574], [5.764, 9.775, 5.967], [8.961, 4.293, 8.724], [4.037, 8.845, 11.662], [7.516, 10.41, 12.655], [0.969, 0.358, 10.108], [3.611, 1.467, 6.049], [2.461, 5.691, 5.536], [3.276, 5.83, 16.46], [8.666, 0.412, 7.646], [9.132, 1.776, 11.464], [1.766, 6.825, 7.782], [0.882, 9.46, 9.285], [6.324, 6.992, 7.721], [7.981, 4.466, 9.982], [2.954, 3.081, 11.993], [6.371, 1.542, 8.516], [6.106, 6.777, 6.116], [4.295, 4.642, 16.727], [8.414, 3.063, 7.794], [5.112, 5.533, 5.713], [2.044, 8.538, 9.946], [1.471, 6.856, 6.173], [6.09, 8.671, 9.989], [10.021, 8.705, 9.778], [4.819, 0.511, 5.372], [3.011, 4.637, 12.414], [8.879, 8.308, 7.053], [3.747, 1.91, 12.536], [3.632, 4.993, 7.759], [3.628, 3.132, 5.726], [2.182, 5.849, 17.8], [9.736, 3.253, 11.562], [9.114, 8.217, 11.037], [8.841, 3.583, 14.694], [1.202, 9.896, 6.119], [1.726, 8.403, 5.639], [7.319, 5.688, 10.851], [1.096, 9.805, 7.723], [4.09, 7.516, 8.802], [7.354, 10.024, 5.64], [7.919, 1.474, 12.484], [2.788, 5.699, 10.068], [0.427, 3.854, 10.67], [10.402, 6.494, 5.906], [4.156, 9.381, 23.194], [9.412, 9.376, 23.206], [5.302, 0.628, 23.628], [3.163, 9.356, 19.386], [1.773, 4.181, 19.964], [0.376, 2.376, 21.81], [9.862, 9.147, 18.399], [5.628, 5.88, 21.809], [5.298, 4.131, 23.623], [9.096, 0.551, 15.871], [4.152, 5.878, 23.193], [8.158, 2.376, 21.623], [5.645, 0.597, 18.383], [1.493, 0.628, 22.092], [6.942, 4.026, 19.867], [0.671, 7.708, 17.965], [7.073, 2.116, 17.958], [8.112, 5.776, 19.464], [0.379, 9.378, 21.811], [8.153, 5.88, 21.622], [1.7, 0.592, 19.949], [1.688, 2.308, 18.046], [7.166, 4.18, 16.526], [1.488, 7.627, 22.088], [5.767, 3.965, 17.931], [3.138, 2.414, 19.444], [7.505, 7.662, 19.997], [2.862, 0.633, 23.567], [0.493, 0.63, 18.327], [0.055, 7.623, 23.621], [3.218, 5.885, 19.61], [5.298, 7.629, 23.625], [10.341, 0.864, 12.094], [4.545, 2.242, 17.944], [8.116, 0.629, 23.585], [5.675, 7.774, 17.543], [4.153, 2.378, 23.196], [4.224, 0.596, 19.828], [2.901, 5.875, 21.604], [0.861, 7.402, 16.034], [1.49, 4.126, 22.089], [2.907, 9.389, 21.606], [5.589, 3.71, 14.092], [5.633, 9.381, 21.814], [8.38, 2.428, 19.502], [4.335, 7.541, 19.324], [2.859, 4.13, 23.562], [9.41, 2.374, 23.206], [0.373, 5.875, 21.806], [9.781, 6.24, 18.327], [8.113, 7.629, 23.579], [6.744, 4.129, 22.105], [0.055, 4.125, 23.624], [0.655, 5.307, 11.337], [2.906, 2.376, 21.605], [9.506, 0.742, 19.688], [2.859, 7.63, 23.557], [6.959, 0.614, 20.002], [8.246, 9.491, 19.505], [6.929, 7.223, 15.86], [9.408, 5.874, 23.205], [4.49, 9.548, 17.805], [8.112, 4.128, 23.579], [8.162, 9.386, 21.623], [8.28, 2.439, 16.101], [0.06, 0.625, 23.626], [1.734, 7.609, 19.84], [6.748, 0.63, 22.108], [1.783, 9.533, 17.901], [5.632, 2.378, 21.815], [6.743, 7.629, 22.106], [8.327, 9.507, 11.584], [2.249, 5.638, 15.218], [0.838, 0.21, 11.476], [6.962, 9.439, 17.959], [8.092, 7.666, 15.354], [1.584, 9.806, 12.188], [9.437, 4.125, 19.721], [1.164, 6.482, 15.087], [8.818, 8.716, 15.841], [0.39, 6.312, 13.986], [7.341, 5.026, 14.429], [7.79, 9.917, 14.157], [4.276, 4.225, 19.514], [6.413, 6.009, 18.306], [8.633, 6.932, 14.282], [6.393, 1.66, 15.283], [8.595, 9.952, 15.286], [5.862, 2.61, 14.614], [4.097, 7.209, 16.463], [9.828, 7.017, 13.526], [0.462, 4.191, 18.286]]}, "structure_after_r2SCAN": {"cell_angstrom": [10.5, 10.5, 29.0], "elements": "O O O Si O Si O Si O O O Si Si O Si O Si O O Si O O O Si Si O O O Si Si O Si O Si O Si O Si O Si O O Si O Si O O O O Si O O O O O O O O O O Si O Si O Si O O O O O Si O Hf Hf O Hf O O O O O O Hf O Hf Hf O Hf O Hf O O O O O Hf Hf Hf O O Hf O Hf O O O O Hf Hf O O O Hf O O O Hf O O Hf O O O Hf O O O O O O Hf O Hf O O O Hf O O Hf O O Hf O O B O B O O B O O Tm O O O O O B B O B Tm", "tags": "11101001101000111110100100000011100101010110010010110101001111001000111022211212212212111122111211121212112121212212112221222121211121221212122111111111111111111111", "positions_angstrom": [[2.217, 7.222, 12.241], [1.76, 2.968, 10.922], [4.552, 0.273, 9.95], [3.048, 6.274, 8.604], [5.881, 6.06, 10.124], [3.704, 4.766, 6.138], [3.866, 1.414, 7.649], [5.18, 9.65, 10.941], [9.878, 7.718, 12.349], [5.513, 8.206, 5.524], [7.208, 5.388, 12.36], [8.765, 9.824, 6.457], [5.03, 0.634, 8.466], [2.208, 0.648, 5.7], [2.454, 8.645, 11.515], [5.967, 10.275, 12.19], [5.651, 7.335, 9.152], [8.226, 7.011, 10.489], [8.624, 1.527, 9.945], [8.962, 6.721, 6.648], [9.573, 2.464, 17.66], [8.94, 5.704, 7.927], [10.147, 10.12, 5.612], [2.164, 5.786, 11.552], [7.987, 1.631, 8.443], [7.657, 6.452, 5.677], [0.04, 3.918, 9.085], [5.44, 9.821, 7.574], [5.764, 9.775, 5.967], [8.961, 4.293, 8.724], [4.022, 8.832, 11.667], [7.496, 10.419, 12.615], [0.936, 0.374, 10.104], [3.611, 1.467, 6.049], [2.461, 5.691, 5.536], [3.203, 5.815, 16.406], [8.666, 0.412, 7.646], [9.114, 1.793, 11.463], [1.766, 6.825, 7.782], [0.872, 9.476, 9.28], [6.324, 6.992, 7.721], [7.982, 4.47, 9.982], [2.909, 3.097, 12.048], [6.371, 1.542, 8.516], [6.106, 6.777, 6.116], [4.204, 4.611, 16.669], [8.414, 3.063, 7.794], [5.112, 5.533, 5.713], [2.04, 8.566, 9.948], [1.471, 6.856, 6.173], [6.076, 8.672, 9.992], [10.015, 8.711, 9.763], [4.819, 0.511, 5.372], [2.978, 4.661, 12.431], [8.879, 8.308, 7.053], [3.662, 1.922, 12.634], [3.632, 4.993, 7.759], [3.628, 3.132, 5.726], [2.106, 5.837, 17.738], [9.713, 3.272, 11.567], [9.092, 8.237, 11.008], [8.76, 3.571, 14.655], [1.202, 9.896, 6.119], [1.726, 8.403, 5.639], [7.311, 5.697, 10.826], [1.096, 9.805, 7.723], [4.09, 7.516, 8.802], [7.354, 10.024, 5.64], [7.888, 1.487, 12.464], [2.788, 5.708, 10.074], [0.407, 3.864, 10.672], [10.402, 6.494, 5.906], [4.086, 9.359, 23.138], [9.342, 9.354, 23.15], [5.232, 0.606, 23.572], [3.074, 9.34, 19.325], [1.693, 4.168, 19.908], [0.306, 2.354, 21.753], [9.788, 9.121, 18.38], [5.558, 5.858, 21.752], [5.228, 4.108, 23.567], [9.073, 0.536, 15.836], [4.082, 5.855, 23.137], [8.088, 2.354, 21.567], [5.55, 0.576, 18.324], [1.423, 0.606, 22.035], [6.857, 4.002, 19.806], [0.588, 7.686, 17.904], [6.986, 2.082, 17.894], [8.023, 5.758, 19.403], [0.309, 9.355, 21.754], [8.084, 5.857, 21.566], [1.618, 0.563, 19.892], [1.603, 2.284, 18.008], [7.113, 4.167, 16.503], [1.418, 7.604, 22.031], [5.68, 3.938, 17.866], [3.054, 2.399, 19.39], [7.418, 7.642, 19.937], [2.792, 0.61, 23.51], [0.404, 0.605, 18.273], [-0.015, 7.6, 23.565], [3.139, 5.87, 19.555], [5.228, 7.606, 23.568], [10.319, 0.88, 12.098], [4.452, 2.224, 17.9], [8.046, 0.606, 23.528], [5.605, 7.756, 17.498], [4.083, 2.355, 23.139], [4.138, 0.576, 19.773], [2.831, 5.852, 21.548], [0.778, 7.374, 15.976], [1.42, 4.104, 22.032], [2.837, 9.366, 21.55], [5.553, 3.683, 14.038], [5.563, 9.359, 21.758], [8.29, 2.41, 19.438], [4.26, 7.52, 19.286], [2.789, 4.107, 23.506], [9.34, 2.351, 23.149], [0.303, 5.853, 21.749], [9.697, 6.238, 18.29], [8.043, 7.606, 23.523], [6.674, 4.106, 22.049], [-0.015, 4.103, 23.567], [0.634, 5.328, 11.313], [2.836, 2.353, 21.549], [9.42, 0.729, 19.629], [2.789, 7.608, 23.5], [6.874, 0.597, 19.945], [8.159, 9.475, 19.444], [6.866, 7.202, 15.814], [9.338, 5.852, 23.148], [4.402, 9.521, 17.76], [8.042, 4.105, 23.523], [8.092, 9.363, 21.567], [8.207, 2.408, 16.044], [-0.01, 0.603, 23.57], [1.654, 7.583, 19.784], [6.678, 0.607, 22.052], [1.697, 9.511, 17.841], [5.562, 2.356, 21.759], [6.673, 7.607, 22.05], [8.304, 9.539, 11.529], [2.193, 5.635, 15.155], [0.817, 0.229, 11.472], [6.885, 9.424, 17.903], [8.031, 7.664, 15.314], [1.577, 9.835, 12.184], [9.349, 4.109, 19.665], [1.096, 6.461, 15.025], [8.747, 8.707, 15.823], [0.323, 6.278, 13.928], [7.266, 5.045, 14.41], [7.786, 9.909, 14.108], [4.195, 4.215, 19.455], [6.315, 5.986, 18.257], [8.586, 6.943, 14.248], [6.328, 1.625, 15.232], [8.565, 9.941, 15.248], [5.801, 2.57, 14.549], [4.037, 7.183, 16.426], [9.773, 7.019, 13.486], [0.374, 4.176, 18.222]]}, "notes_on_the_results": {"known_limit": "Where our DFT code holds a lanthanide's 4f shell in the core, it uses pslibrary's PAW files with an added f projector. That projector was set by agreement with VASP, so a repeat in VASP isn't wholly independent. "}, "run_times": ["melt and quench of 2 cells with the learned potential PET-MAD, 64 runs (164 atoms): 2,099 to 4,952 s each on 4 vCPUs (AMD EPYC, Intel Xeon).", "r²SCAN relaxation in our DFT code, 128 runs (164 atoms): 104 to 811 s each on 16 vCPUs (AMD EPYC, Intel Xeon).", "HSE06 single point in our DFT code, 4 runs (164 atoms): 453 to 1,046 s each on 16 vCPUs (AMD EPYC, Intel Xeon)."]}